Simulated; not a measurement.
{"formula": "La2RuAu", "space_group": "Amm2", "property": "relaxed structure and formation energy", "method": {"name": "r²SCAN", "program": "dft", "known_error": "On alloys and other crystals with few anions or none in our tests, it missed measured formation enthalpies by 0.05 eV per atom and volumes by 1.5% on average. Its competing phases and elements may have used one too. Put on one zero, their energies agreed within 0.13 meV per atom in nine of ten, but about one magnetic run in fifty ended in another state."}, "notes": ["A learned potential took the relaxation's first steps, and DFT finished it. No distortion of lower symmetry was looked for, except any that an order of spins or orbitals brings, so the crystal may be unstable against one.", "The values with spin–orbit coupling rest on a further run, with no atom moved. All the others leave it out.", "The hull is built from a list of measured and predicted phases of these elements, in the same method. Most of those were relaxed by a learned potential and then loosely by DFT, which in a few left the potential's cell as it was.", "In our tests the cohesive energies of 22 transition metals missed by 0.4 eV per atom on average, and a compound carries its elements' errors in proportion.", "The states at the Fermi level are averaged over about 0.1 eV.", "A label such as La1 counts that element's sites, in the structure's order.", "The formation energy is relative to double hcp La, hcp Ru and fcc Au."], "values": {"formation_energy_eV_per_atom": -0.576, "energy_above_hull_meV_per_atom": 3, "cohesive_energy_eV_per_atom": 4.97, "band_gap_eV": 0.0, "states_at_fermi_level_per_eV_per_atom": 0.49, "unenhanced_sommerfeld_coefficient_mJ_per_K2_per_mol_of_atoms": 1.15, "density_g_per_cm3": 9.3, "volume_Å3_per_atom": 25.7, "magnetic_order": "none", "formation_energy_with_spin_orbit_eV_per_atom": -0.581, "band_gap_with_spin_orbit_eV": 0.0, "states_at_fermi_level_with_spin_orbit_per_eV_per_atom": 0.51, "dimensions_of_bonding": 3, "is_polar": true, "nearest_neighbours_Å": {"La–Ru": 2.35, "Ru–Au": 3.13}, "neighbours": {"La1": "1 Ru at 2.35 Å, 4 Au at 3.20 Å and 6 La (4 at 3.79 and 2 at 3.97 Å) [2 more Ru at 3.83 Å]", "La2": "4 Ru at 3.04 Å, 3 Au (2 at 3.13 and 1 at 3.23 Å) and 6 La (4 at 3.79 and 2 at 3.97 Å)", "Ru": "5 La (1 at 2.35 and 4 at 3.04 Å) and 2 Au at 3.13 Å", "Au": "2 Ru at 3.13 Å and 7 La (2 at 3.13, 4 at 3.20 and 1 at 3.23 Å)"}, "lowest_mixture_of_other_formulas": [{"formula": "La4RuAu3", "space_group": "Pm", "share_of_atoms": 0.667, "formation_energy_eV_per_atom": -0.747, "structure_is_by_analogy": true}, {"formula": "LaRu", "space_group": "P6_3/mmc", "share_of_atoms": 0.333, "formation_energy_eV_per_atom": -0.244, "structure_is_from": "OQMD"}], "energy_above_that_mixture_meV_per_atom": 3}, "structure": {"cell": {"a": 4.4, "b": 4.203, "c": 11.117}, "sites": [["La", "2a", 0, 0, 0], ["La", "2b", 0.5, 0, 0.2969], ["Ru", "2a", 0, 0, 0.7882], ["Au", "2b", 0.5, 0, 0.5878]], "relaxed_in": "r²SCAN", "before_relaxation": {"source": "a calculated one from the Open Quantum Materials Database", "space_group": "Amm2", "cell": {"a": 4.452, "b": 4.145, "c": 11.109}, "sites": [["La", "2a", 0, 0, 0], ["La", "2b", 0.5, 0, 0.2938], ["Ru", "2a", 0, 0, 0.7783], ["Au", "2b", 0.5, 0, 0.5824]]}}, "notes_on_the_results": {"notes": ["Learned potentials relaxed some other structures of this formula and put them higher, and DFT didn't calculate them. The nearest is in space group Fm-3m, and is estimated to lie about 95 meV per atom higher.", "The relaxed crystal is itself among the listed phases, one from OQMD.", "No lower state came from starting with parallel spins."]}, "run_times": {"relaxation_and_ground_state": ["The learned potential PET-MAD, first guess at the structure, which DFT may not use (4 atoms): 12 s on 4 vCPUs (AMD EPYC).", "r²SCAN single point, 4 runs (4 atoms): from 10 s (320 k-points, light settings) to 25 s (120 k-points, spin-polarised) on 4 vCPUs (AMD EPYC), summing to 74 s.", "r²SCAN relaxation (4 atoms, 420 k-points, 6 steps): 27 s on 4 vCPUs (AMD EPYC).", "r²SCAN relaxation (4 atoms, 2,112 k-points, 5 steps): 32 s on 16 vCPUs (AMD EPYC).", "r²SCAN single point with band energies (4 atoms, 480 k-points, bands at 351 k-points): 28 s on 4 vCPUs (AMD EPYC).", "r²SCAN single point with density of states (4 atoms, 1,755 k-points): 13 s on 16 vCPUs (AMD EPYC).", "r²SCAN+SOC single point with density of states (4 atoms, 1,755 k-points): 42 s on 16 vCPUs (AMD EPYC).", "Together these used 33 vCPU-minutes."]}}